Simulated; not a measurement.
{"material": "amorphous Fe₆₆Nb₂₀B₁₄", "nominal_atomic_percent": {"B": 14.0, "Fe": 66.0, "Nb": 20.0}, "how_its_cells_were_made": "The learned potential PET-OMat-S 1.0 cooled 4 melts of about 100 atoms (starting temperature 3000 to 3300 K) at 82 to 91 K/ps, with its pressure corrected to DFT's, to 45% of their starting temperature, and then to 300 K in a few ps. VASP, in r²SCAN at one k-point, with collinear spin from a ferromagnetic start, then relaxed each glass's atoms and volume at 0 K. So fast a quench leaves more disorder than a real glass has, and the composition may really crystallise or unmix.", "cell": "Number 3 of 4. One cell's values scatter about the glass's.", "atoms_in_the_cell": {"B": 14, "Fe": 66, "Nb": 20}, "structure": {"method": "A learned potential's quench, relaxed in r²SCAN by VASP.", "cubic_cell_side_angstrom": 10.68, "positions_angstrom": {"B": [[10.01, 8.37, 0.69], [8.25, 4.49, 4.72], [2.95, 0.59, 10.46], [4.14, 1.86, 6.61], [0.77, 2.15, 1.07], [7.65, 1.39, 6.4], [8.24, 2.21, 0.93], [6.99, 7.75, 5.75], [3.5, 7.92, 2.2], [4.37, 6.99, 3.48], [10.05, 9.3, 7.83], [6.89, 9.79, 9.83], [4.83, 3.48, 6.02], [10.06, 3.38, 9.01]], "Fe": [[8.42, 5.99, 3.2], [8.45, 2.36, 4.79], [10.52, 6.23, 4.58], [2.48, 9.46, 9.79], [7.96, 5.56, 0.41], [2.31, 7.06, 4.0], [7.67, 2.98, 9.67], [10.16, 3.97, 3.61], [4.48, 7.27, 8.47], [3.75, 9.42, 7.61], [10.3, 6.52, 10.44], [6.21, 3.58, 3.93], [1.62, 9.12, 3.16], [7.69, 9.72, 2.9], [0.46, 0.32, 8.73], [8.5, 8.07, 4.37], [8.91, 2.18, 7.76], [4.1, 3.53, 2.61], [9.84, 1.64, 10.24], [0.68, 4.95, 8.69], [4.43, 10.67, 5.64], [8.76, 5.12, 8.73], [3.25, 5.07, 8.89], [6.35, 7.69, 3.6], [10.16, 8.2, 2.67], [3.19, 0.98, 8.36], [4.09, 5.13, 4.61], [0.02, 2.14, 5.3], [0.6, 2.36, 7.67], [5.91, 1.83, 5.48], [4.67, 3.13, 8.34], [3.91, 7.03, 0.19], [3.42, 9.86, 1.37], [1.6, 7.83, 1.06], [1.76, 4.49, 4.28], [0.44, 5.94, 2.27], [6.49, 5.78, 5.01], [6.2, 7.44, 10.22], [6.21, 3.19, 1.1], [8.57, 10.64, 8.72], [8.43, 8.68, 6.86], [8.6, 6.29, 6.06], [3.57, 2.43, 4.59], [0.15, 8.93, 9.68], [3.11, 5.77, 2.21], [2.61, 9.05, 5.4], [2.81, 0.29, 3.61], [10.25, 7.02, 7.71], [4.77, 10.0, 9.84], [8.07, 3.78, 2.44], [6.29, 8.99, 7.86], [3.89, 4.2, 0.38], [9.86, 1.92, 2.24], [1.64, 3.84, 1.88], [9.57, 0.27, 6.44], [4.55, 1.88, 10.39], [8.11, 7.65, 1.51], [2.92, 1.76, 1.54], [1.4, 9.14, 7.5], [1.77, 5.4, 0.18], [4.32, 9.14, 3.65], [4.75, 5.31, 7.0], [1.33, 2.03, 3.37], [6.66, 0.94, 0.2], [7.55, 1.39, 2.76], [6.82, 6.63, 7.59]], "Nb": [[6.03, 0.89, 8.04], [1.82, 2.78, 9.83], [10.01, 4.04, 0.59], [0.9, 10.59, 1.06], [5.84, 9.04, 1.33], [5.78, 5.76, 1.98], [5.86, 5.06, 9.52], [5.16, 0.96, 2.97], [9.97, 0.01, 3.76], [10.18, 4.36, 6.47], [6.98, 10.13, 5.24], [8.75, 10.33, 0.77], [1.87, 7.18, 9.09], [1.92, 0.72, 6.08], [2.55, 3.6, 6.76], [7.09, 3.87, 6.79], [0.0, 8.6, 5.52], [4.73, 7.68, 5.81], [2.07, 6.4, 6.45], [8.45, 8.0, 9.46]]}}, "density": {"method": "The volume that VASP's r²SCAN gave after the learned potential's quench.", "known_error": "Against 31 measured amorphous metals it was 3% high on average, and its root-mean-square error in a change was 9%.", "g_per_cm3": 7.76}}